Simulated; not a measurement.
{"formula": "TiNiIrAl", "space_group": "F-43m", "property": "refractive index and optical absorption", "method": {"name": "r²SCAN by independent particles, moved to HSE06's gap, without excitons, local fields, phonons or spin–orbit coupling", "program": "dft", "known_error": "We have no test on magnets, and in our tests on 54 other crystals with direct gaps over 1.2 eV, it missed the refractive index measured below the gap by 3% on average."}, "notes": ["Spin–orbit coupling, which is left out, may change the gap and this spectrum.", "HSE06 can open a false gap in a magnetic chalcogenide, pnictide or intermetallic compound of V, Cr, Fe, Co or Ni that is really a metal, or make a real gap far too wide: in one of our tests three times the measured one.", "The onsets share the error of HSE06's gap. In our tests on 44 magnetic insulators of 3d metals, HSE06 missed the measured gap, mostly an edge of absorption, by 0.7 eV on average, and was usually too wide.", "The remaining notes are on the crystal's structure and ground state.", "r²SCAN can choose the wrong magnetic order, or give one to a crystal that really has none."], "caution": "Some of these results are doubtful; see the notes after them.", "values": {"refractive_index_at_long_wavelengths": 5.68, "electronic_permittivity": 32.3, "refractive_index_at_589_nm": 2.23, "abbe_number": null, "onset_of_direct_absorption_at_1_per_μm_eV": 1.38, "onset_above_band_gap_eV": 0.16, "onset_of_direct_absorption_at_10_per_μm_eV": 1.42, "direct_absorption_at_589_nm_per_μm": 78, "efficiency_of_an_ideal_solar_cell_0.5_μm_thick_by_direct_absorption_percent": 28.5}, "structure": {"cell": {"a": 6.001}, "sites": [["Ti", "4a", 0, 0, 0], ["Ni", "4c", 0.25, 0.25, 0.25], ["Ir", "4d", 0.75, 0.75, 0.75], ["Al", "4b", 0.5, 0.5, 0.5]], "relaxed_in": "r²SCAN", "starting_structure": "a calculated one from the Open Quantum Materials Database"}, "ground_state": {"method": "r²SCAN", "program": "dft", "energy_above_hull_meV_per_atom": 0, "magnetic_order": "antiferromagnetic"}, "notes_on_the_results": {"notes": ["Every transition is moved up by 0.88 eV, which makes the least direct gap 1.37 eV, as in HSE06. The band gap in HSE06 is 1.22 eV, and without phonons nothing is absorbed between the two.", "The transition across r²SCAN's least direct gap is weak: its Kane energy 2|p|²/m is 0.20 eV, as a mean over polarisations. The first transition at that point whose mean Kane energy is 1 eV or more lies 0.35 eV higher. But absorption is strong just above that gap, so the transition across the least direct gap doesn't describe the edge.", "The polarisations' onsets lie close together: their spread, from where one reaches 1 per μm to where all do, is 0.01 eV.", "Up to 8 eV, the mean ε₂, smoothed by 0.1 eV, has peaks of 88 at 1.6 eV, 21 at 3.1 eV and 22 at 4.1 eV.", "Light of 589 nm lies above the direct gap, so the index there is the real part of a complex one, which we haven't tested and which can change fast with the wavelength. The mean index doesn't rise from 656 nm to 486, where it is 4.36 and 3.94, so it has no Abbe number.", "Sunlight (AM1.5G) offers 39.0 mA/cm² above the band gap of 1.22 eV, of which a film 500 nm thick on a mirror, with no reflection at its front, absorbs 33.7 by direct transitions. With only the radiative loss of a perfect absorber with that gap, a film's efficiency would be 28.5%. That is as uncertain as the absorption near the edge.", "The shift exceeds the gap that it corrects, so the strength of the absorption near the edge is uncertain. Where that absorption is strong, the index is uncertain too, even at long wavelengths. In a magnet one shift for all transitions is crude, and those within an ion's own shell, which colour many such crystals, are missing. Its magnetic order, with its orbitals, has less symmetry than the given structure, and so adds to any difference between polarisations. Domains, or warmth, would average that part out. If p, d or f levels of Ir form a band edge, spin–orbit coupling mixes them, which can brighten a weak or forbidden transition, though not one that parity forbids.", "The order of its spins splits polarisations that the given structure makes alike, so the spread of the onsets is unsure, and the birefringence may owe something to that order.", "The remaining notes are on the crystal's structure and ground state.", "Calculated moments can open a gap as narrow as this crystal's in one that is really a metal, as r²SCAN's do in TaSe₂, though a real gap may also be wider."]}, "run_times": {"this_property": ["HSE06 single point with band energies (8 atoms, 64 k-points, bands at 11 k-points, spin-polarised): 26 s on 16 vCPUs (AMD EPYC).", "r²SCAN single point with independent-particle optics (8 atoms, 392 k-points, 105 bands, k·p interpolation between the k-points, spin-polarised): 1.7 min on 4 vCPUs (AMD EPYC).", "r²SCAN single point with independent-particle optics (8 atoms, 392 k-points, 1 k-point for the optics, 40 empty bands, spin-polarised): 39 s on 4 vCPUs (AMD EPYC).", "Together these used 16 vCPU-minutes."]}}